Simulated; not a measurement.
{"formula": "La2Au4Zn3Sn", "space_group": "P-4m2", "property": "Mössbauer parameters", "of": {"nucleus": "119Sn"}, "method": {"name": "r²SCAN", "program": "dft", "known_error": "In our tests its isomer shifts missed 27 measured ones by 0.12 mm/s on average, and its splittings were typically a quarter off, and too large for tin(II)."}, "notes": ["The parameters are for atoms at rest. Velocities are for the γ ray of 23.87 keV. The splitting has the sign of eQVzz, for the excited level's tabulated quadrupole moment Q of −132 mb (Stone, IAEA, INDC(NDS)-0833, 2021).", "The isomer shift is against CaSnO₃ or SnO₂, from the density at the nucleus by a straight line that is fitted to the measured shifts of 27 sites. How well it ranks similar crystals hasn't been tested.", "Spin–orbit coupling is left out, which can move the gradients at and beside Au and Sn. In our tests it moved some heavy elements' by next to nothing, and Bi's in Bi₂Se₃ by over half."], "structure": {"cell": {"a": 4.488, "c": 10.679}, "sites": [["La", "2g", 0, 0.5, 0.2419], ["Au", "1a", 0, 0, 0], ["Au", "1b", 0.5, 0.5, 0], ["Au", "2g", 0, 0.5, 0.6437], ["Zn", "1c", 0.5, 0.5, 0.5], ["Zn", "2g", 0, 0.5, 0.8784], ["Sn", "1d", 0, 0, 0.5]], "relaxed_in": "r²SCAN", "starting_structure": "a calculated one from the Alexandria database"}, "values": {"sites": {"Sn": {"isomer_shift_mm_per_s": 1.74, "quadrupole_splitting_mm_per_s": 0.57, "Vzz_1e21_V_per_m2": -6.85, "asymmetry": 0, "Vzz_axis": "along c"}}}, "ground_state": {"method": "r²SCAN", "program": "dft", "energy_above_hull_meV_per_atom": 40, "magnetic_order": "none"}, "notes_on_the_results": {"notes": ["By Löwdin's projections, Sn's valence shell holds 1.54 s and 3.37 p electrons, of which the p orbital along the axis of Vzz holds 1.11 electrons, and the two across it 1.13 each on average. These counts move charge from anions to cations, so they compare only between sites with like neighbours, and to about 0.03 electron. In our tests an imbalance of under 0.2 electron followed the gradient poorly. In a few test crystals an s electron was worth about +3.6 mm/s of shift, and a p electron −0.4."]}, "run_times": {"this_property": ["r²SCAN single point with electric field gradients (10 atoms, 1,960 k-points): 36 s on 16 vCPUs (AMD EPYC).", "r²SCAN single point with electric field gradients (10 atoms, 864 k-points): 49 s on 4 vCPUs (AMD EPYC).", "r²SCAN single point (10 atoms, 384 k-points): 37 s on 4 vCPUs (AMD EPYC).", "Together these used 15 vCPU-minutes."]}}